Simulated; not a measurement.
{"material": "amorphous Dy₀.₈Zn₀.₂O₁.₄ on InP", "family": "amorphous insulators on silicon, germanium and other cubic channels", "design": {"channel": "InP", "host": "Dy", "guest": "Zn", "share": 0.2, "nitrogen": 0}, "what": "one periodic stack of amorphous Dy₀.₈Zn₀.₂O₁.₄ and InP(001), with two interfaces", "formula": "Dy48In48Zn12O96P40", "method": "A stack is periodic, with two abrupt interfaces on InP(001), and has no native oxide, interlayer, hydrogen or fixed charge. Both of the channel's faces end in In. The insulator has just enough extra anions to take the electrons of the faces' cut bonds. The insulator was melted and quenched between the faces by the learned potential PET-MAD, with every mass set to 25 u, under restraints that keep the channel whole, its back bonds free of anions, the anions apart and the film unpolarised. Then r²SCAN relaxed it for up to about eight steps at one k-point, with the channel's inner planes held, and lined up the two sides by the potentials at their atoms. The insulator's edges are medians over 6 cells of the glass alone, which PET-MAD quenched and r²SCAN relaxed. They are from PBE0 with 1/ε∞ of exact exchange, in one snapshot of PET-MAD's zero-point and 300 K vibrations. The channel's edges are HSE06's at r²SCAN's lattice, with the valence edge raised as spin–orbit coupling raises r²SCAN's. The code is our DFT code, but for the channel's lattice and spin–orbit shift and the glass's ε∞, which are VASP's.", "check_against_measurements": {"summary": "This method failed its check, against internal photoemission from one group on 12 channels and photoemission from seven groups on silicon. Between channels, a change in the insulator's conduction edge over the channel's valence edge was 0.68 eV off (root mean square), where 0.5 was allowed and predicting no change gives 0.70. A change of insulator was 0.69 eV off for electrons, against 0.64, and 0.87 for holes, against 0.92. Without silica, both were about twice as far off as predicting no change. Against internal photoemission, the conduction edges of insulators other than silica lay 0.5 eV too low on silicon, on average, and 0.5 eV too high on germanium. Barriers for holes were 0.7 eV too high on average, and Al₂O₃'s and HfO₂'s on silicon 0.9 to 2.3 eV too high. Nine of the alloy channels weren't compared, SiGe among them. The channel's gap, which the barrier for electrons subtracts, is unchecked, as are the density, the permittivity and the bonds.", "properties": {}}, "known_limit": "Where our DFT code holds a lanthanide's 4f shell in the core, it uses pslibrary's PAW files with an added f projector. That projector was set by agreement with VASP, so a repeat in VASP isn't wholly independent.", "caveats": ["The potential feels no long-range field, and it sets where the ions near the interface end up, and so the interface's dipole. Melting eight pairs again in r²SCAN moved their mean barriers by up to 0.7 eV, and the standard errors leave that out.", "A stack has a gap if r²SCAN gives it over 0.3 eV at its one k-point. The others are averaged in, and the mean is unsound if they are the majority.", "The learned potential treated Dy as Y. DFT has Dy with its 4f shell in the core, so the edges leave out any 4f levels.", "By our own rule, a cell is partly crystallised if its cations' strongest Bragg peak is over half a perfect crystal's. Glassy ones have 0.15 to 0.4 of it, and some lie between.", "The hybrid's gaps of these glasses can miss those of real films by about 2 eV either way. Silica's is 9.9 eV against a measured 8.9 (Afanas'ev and Stesmans, 2000)."], "this_stack": {"electron_barrier_ev": 2.25, "hole_barrier_ev": 1.511, "r2scan_gap_at_one_k_point_ev": 1.719}, "mean_of_all_stacks": {"electron_barrier_ev": 1.962, "hole_barrier_ev": 1.799, "percent_with_a_gap": 100.0}, "partly_crystallised": false, "strongest_bragg_peak_of_the_cations": 0.223, "mean_atom_of_the_channel_faces": {"bonds_to_insulator_anions": 2.062, "bonds_to_insulator_cations": 0.062, "bonds_along_the_face": 0.0, "share_with_under_four_bonds": 0.062}, "largest_force_left_ev_angstrom": 0.067, "quench_ps": 14.1, "structure_from_learned_potential": {"lattice_angstrom": [[11.81, 0.0, 0.0], [0.0, 11.81, 0.0], [0.0, 0.0, 33.44]], "sites_fractional": [["In", 0.0205, 0.0079, 0.4417], ["In", 0.2478, 0.2585, 0.4373], ["In", 0.005, 0.5024, 0.442], ["In", 0.3097, 0.8136, 0.4426], ["In", 0.5316, 0.0174, 0.4326], ["In", 0.7462, 0.2484, 0.4405], ["In", 0.4805, 0.4963, 0.4601], ["In", 0.787, 0.7804, 0.4467], ["P", 0.1221, 0.3831, 0.3954], ["P", 0.3775, 0.1291, 0.3968], ["P", 0.1387, 0.8804, 0.3962], ["P", 0.3864, 0.6365, 0.4051], ["P", 0.6207, 0.3902, 0.4038], ["P", 0.8851, 0.1313, 0.3991], ["P", 0.6468, 0.8725, 0.3957], ["P", 0.8773, 0.6305, 0.4015], ["In", 0.0008, 0.2531, 0.3518], ["In", 0.2554, 0.0056, 0.3513], ["In", 0.0055, 0.7545, 0.354], ["In", 0.2594, 0.5133, 0.3555], ["In", 0.506, 0.2602, 0.3548], ["In", 0.7597, 0.0072, 0.3524], ["In", 0.5064, 0.7519, 0.3545], ["In", 0.7486, 0.5018, 0.3555], ["P", 0.125, 0.125, 0.309], ["P", 0.375, 0.375, 0.309], ["P", 0.125, 0.625, 0.309], ["P", 0.375, 0.875, 0.309], ["P", 0.625, 0.125, 0.309], ["P", 0.875, 0.375, 0.309], ["P", 0.625, 0.625, 0.309], ["P", 0.875, 0.875, 0.309], ["In", 0.0, 0.0, 0.2649], ["In", 0.25, 0.25, 0.2649], ["In", 0.0, 0.5, 0.2649], ["In", 0.25, 0.75, 0.2649], ["In", 0.5, 0.0, 0.2649], ["In", 0.75, 0.25, 0.2649], ["In", 0.5, 0.5, 0.2649], ["In", 0.75, 0.75, 0.2649], ["P", 0.125, 0.375, 0.2207], ["P", 0.375, 0.125, 0.2207], ["P", 0.125, 0.875, 0.2207], ["P", 0.375, 0.625, 0.2207], ["P", 0.625, 0.375, 0.2207], ["P", 0.875, 0.125, 0.2207], ["P", 0.625, 0.875, 0.2207], ["P", 0.875, 0.625, 0.2207], ["In", 0.0, 0.25, 0.1766], ["In", 0.25, 0.0, 0.1766], ["In", 0.0, 0.75, 0.1766], ["In", 0.25, 0.5, 0.1766], ["In", 0.5, 0.25, 0.1766], ["In", 0.75, 0.0, 0.1766], ["In", 0.5, 0.75, 0.1766], ["In", 0.75, 0.5, 0.1766], ["P", 0.125, 0.125, 0.1324], ["P", 0.375, 0.375, 0.1324], ["P", 0.125, 0.625, 0.1324], ["P", 0.375, 0.875, 0.1324], ["P", 0.625, 0.125, 0.1324], ["P", 0.875, 0.375, 0.1324], ["P", 0.625, 0.625, 0.1324], ["P", 0.875, 0.875, 0.1324], ["In", 0.9986, 0.0037, 0.0883], ["In", 0.2501, 0.2475, 0.0876], ["In", 0.9936, 0.5059, 0.0854], ["In", 0.2464, 0.7511, 0.0891], ["In", 0.4998, 0.0022, 0.0891], ["In", 0.7468, 0.2531, 0.0869], ["In", 0.5019, 0.4984, 0.0885], ["In", 0.7604, 0.7409, 0.0873], ["P", 0.1159, 0.3681, 0.0445], ["P", 0.3783, 0.1231, 0.0428], ["P", 0.12, 0.8743, 0.044], ["P", 0.372, 0.6247, 0.0466], ["P", 0.6246, 0.3796, 0.0412], ["P", 0.8752, 0.1282, 0.0417], ["P", 0.6282, 0.8712, 0.049], ["P", 0.8783, 0.6295, 0.0349], ["In", 0.9804, 0.2687, 0.9959], ["In", 0.266, 0.9748, 0.0035], ["In", 0.9974, 0.7781, 0.9903], ["In", 0.2556, 0.4878, 0.007], ["In", 0.484, 0.2682, 0.9993], ["In", 0.7635, 0.978, 0.0061], ["In", 0.5063, 0.7456, 0.0059], ["In", 0.7328, 0.5066, 0.9902], ["O", 0.7877, 0.003, 0.7351], ["O", 0.5991, 0.3433, 0.7006], ["Dy", 0.34, 0.3216, 0.5229], ["O", 0.5955, 0.4614, 0.8326], ["O", 0.7055, 0.4764, 0.9228], ["Dy", 0.4801, 0.9707, 0.9356], ["Dy", 0.9385, 0.1423, 0.871], ["Dy", 0.9154, 0.5972, 0.7526], ["O", 0.5212, 0.6854, 0.8464], ["O", 0.6079, 0.6324, 0.9754], ["Zn", 0.7017, 0.4296, 0.7316], ["Dy", 0.6846, 0.1232, 0.8318], ["Dy", 0.012, 0.3435, 0.7192], ["Dy", 0.6858, 0.0443, 0.6069], ["Dy", 0.8294, 0.9849, 0.5182], ["O", 0.1904, 0.2307, 0.4943], ["O", 0.8609, 0.5639, 0.8172], ["Dy", 0.9, 0.254, 0.6241], ["O", 0.2568, 0.9359, 0.8135], ["O", 0.9253, 0.8749, 0.4668], ["Dy", 0.7119, 0.1735, 0.7136], ["O", 0.8667, 0.0942, 0.5774], ["Dy", 0.6897, 0.63, 0.8158], ["O", 0.4006, 0.8722, 0.9818], ["Zn", 0.689, 0.1589, 0.9319], ["O", 0.4027, 0.4166, 0.7783], ["Dy", 0.2093, 0.5307, 0.7537], ["Dy", 0.4014, 0.9893, 0.6857], ["O", 0.1906, 0.4992, 0.6198], ["O", 0.2023, 0.5295, 0.9506], ["Dy", 0.6302, 0.9055, 0.7551], ["O", 0.8578, 0.4245, 0.7391], ["O", 0.6523, 0.8173, 0.6941], ["O", 0.9997, 0.5064, 0.501], ["Zn", 0.1729, 0.9933, 0.7696], ["O", 0.9236, 0.86, 0.5533], ["Dy", 0.1095, 0.5263, 0.5558], ["Dy", 0.3823, 0.5355, 0.6356], ["Dy", 0.4152, 0.8334, 0.8259], ["O", 0.7271, 0.8132, 0.5035], ["O", 0.8734, 0.0968, 0.8083], ["Dy", 0.0869, 0.8599, 0.5207], ["O", 0.2252, 0.9201, 0.4824], ["Dy", 0.1327, 0.0975, 0.684], ["O", 0.6519, 0.01, 0.5422], ["O", 0.7962, 0.9941, 0.8701], ["Dy", 0.0986, 0.8189, 0.7018], ["Zn", 0.9266, 0.1024, 0.7532], ["Dy", 0.3999, 0.3515, 0.7119], ["O", 0.3468, 0.1695, 0.781], ["Zn", 0.4958, 0.1181, 0.77], ["O", 0.2596, 0.2292, 0.5755], ["Dy", 0.8146, 0.7135, 0.5661], ["O", 0.0732, 0.6016, 0.7937], ["Dy", 0.1556, 0.7626, 0.8052], ["O", 0.67, 0.0162, 0.9533], ["O", 0.4244, 0.1421, 0.5199], ["O", 0.2287, 0.9632, 0.7141], ["O", 0.1397, 0.9513, 0.5736], ["O", 0.5573, 0.1927, 0.5879], ["O", 0.2737, 0.2348, 0.8895], ["O", 0.6279, 0.7386, 0.5768], ["Dy", 0.6032, 0.2031, 0.5228], ["O", 0.5298, 0.3901, 0.514], ["O", 0.5418, 0.4874, 0.6068], ["O", 0.392, 0.9219, 0.56], ["O", 0.799, 0.8962, 0.6248], ["O", 0.3922, 0.3488, 0.647], ["O", 0.7664, 0.357, 0.5942], ["O", 0.1008, 0.7889, 0.9402], ["Dy", 0.2994, 0.4003, 0.9159], ["Dy", 0.2551, 0.812, 0.6016], ["O", 0.6388, 0.2254, 0.7767], ["Dy", 0.2, 0.3122, 0.6319], ["Zn", 0.2096, 0.2403, 0.7645], ["O", 0.3526, 0.3642, 0.9787], ["O", 0.6953, 0.5858, 0.75], ["Dy", 0.5896, 0.6374, 0.9092], ["O", 0.329, 0.6616, 0.7938], ["Dy", 0.8787, 0.3987, 0.9108], ["O", 0.5436, 0.2279, 0.9422], ["O", 0.2123, 0.279, 0.7022], ["O", 0.0116, 0.223, 0.9368], ["O", 0.4553, 0.4868, 0.8988], ["O", 0.1841, 0.7125, 0.5458], ["O", 0.9615, 0.3171, 0.8596], ["Dy", 0.8313, 0.8745, 0.6875], ["O", 0.124, 0.3715, 0.778], ["Zn", 0.6362, 0.6614, 0.7073], ["O", 0.7514, 0.8015, 0.7913], ["O", 0.0904, 0.1276, 0.7516], ["O", 0.755, 0.2378, 0.8892], ["O", 0.5483, 0.0625, 0.7197], ["O", 0.0151, 0.3353, 0.5655], ["Dy", 0.8538, 0.4111, 0.5399], ["O", 0.2034, 0.7155, 0.7368], ["O", 0.5214, 0.2203, 0.8499], ["O", 0.901, 0.1984, 0.7053], ["O", 0.2518, 0.7538, 0.8672], ["Dy", 0.1444, 0.6383, 0.9042], ["O", 0.4517, 0.9011, 0.4711], ["O", 0.3945, 0.6863, 0.5936], ["O", 0.5564, 0.0017, 0.8097], ["O", 0.4646, 0.8309, 0.7589], ["Dy", 0.0391, 0.574, 0.6497], ["O", 0.0636, 0.1508, 0.6231], ["Zn", 0.158, 0.1563, 0.9202], ["O", 0.5769, 0.824, 0.9214], ["O", 0.8652, 0.3879, 0.9758], ["O", 0.7755, 0.2825, 0.5003], ["Dy", 0.6045, 0.3292, 0.6291], ["O", 0.6435, 0.1171, 0.4635], ["O", 0.3011, 0.0972, 0.6485], ["Dy", 0.1912, 0.9116, 0.8957], ["Dy", 0.4031, 0.5382, 0.8329], ["Dy", 0.8942, 0.9009, 0.8125], ["Dy", 0.3799, 0.7116, 0.7209], ["Zn", 0.3367, 0.6406, 0.5388], ["Dy", 0.5362, 0.7845, 0.6329], ["Dy", 0.9771, 0.9702, 0.6076], ["O", 0.9259, 0.7213, 0.7006], ["Zn", 0.5363, 0.3389, 0.7991], ["Dy", 0.7559, 0.8675, 0.9136], ["O", 0.2241, 0.4946, 0.8628], ["O", 0.0354, 0.8794, 0.7695], ["Dy", 0.397, 0.0942, 0.5902], ["Zn", 0.9054, 0.6631, 0.8615], ["O", 0.3482, 0.3853, 0.4594], ["O", 0.0042, 0.7927, 0.8511], ["O", 0.0005, 0.9612, 0.6738], ["O", 0.9526, 0.5958, 0.5898], ["O", 0.7542, 0.5651, 0.5346], ["O", 0.0146, 0.3742, 0.6543], ["Dy", 0.3564, 0.1261, 0.8465], ["O", 0.4732, 0.6456, 0.5048], ["O", 0.01, 0.0518, 0.5027], ["O", 0.2852, 0.4862, 0.5422], ["O", 0.7262, 0.1806, 0.6491], ["O", 0.3874, 0.9674, 0.8801], ["Zn", 0.3476, 0.0008, 0.5082], ["O", 0.752, 0.7025, 0.8812], ["O", 0.8596, 0.8716, 0.9694], ["O", 0.3662, 0.8187, 0.6635], ["O", 0.5104, 0.6395, 0.6746], ["Dy", 0.5886, 0.3568, 0.8906], ["Dy", 0.5526, 0.8465, 0.5276], ["Dy", 0.5795, 0.5507, 0.55], ["O", 0.9866, 0.5444, 0.8918], ["Dy", 0.0536, 0.4517, 0.8329], ["O", 0.5222, 0.9765, 0.6312], ["O", 0.0966, 0.0561, 0.8754], ["O", 0.3351, 0.5226, 0.7039], ["Dy", 0.0939, 0.174, 0.5474], ["O", 0.1261, 0.7445, 0.6425], ["O", 0.2449, 0.0314, 0.9462], ["O", 0.0593, 0.5272, 0.7147]]}, "structure_after_r2scan": {"lattice_angstrom": [[11.81, 0.0, 0.0], [0.0, 11.81, 0.0], [0.0, 0.0, 33.44]], "sites_fractional": [["In", 0.0173, 0.0008, 0.4432], ["In", 0.2419, 0.2544, 0.4376], ["In", 0.0008, 0.4964, 0.4425], ["In", 0.3042, 0.8078, 0.4419], ["In", 0.5277, 0.0128, 0.4343], ["In", 0.7432, 0.2416, 0.4424], ["In", 0.4755, 0.4866, 0.4611], ["In", 0.781, 0.7738, 0.4466], ["P", 0.1196, 0.3808, 0.3951], ["P", 0.3758, 0.1262, 0.3975], ["P", 0.136, 0.8789, 0.3959], ["P", 0.3843, 0.6318, 0.4053], ["P", 0.6192, 0.3855, 0.4049], ["P", 0.8845, 0.1286, 0.4002], ["P", 0.6436, 0.8709, 0.3957], ["P", 0.8756, 0.6261, 0.4012], ["In", 0.9985, 0.2504, 0.3522], ["In", 0.2539, 0.004, 0.3516], ["In", 0.0036, 0.7524, 0.3543], ["In", 0.2583, 0.512, 0.3558], ["In", 0.5043, 0.2577, 0.3556], ["In", 0.7584, 0.0058, 0.3532], ["In", 0.5036, 0.7495, 0.355], ["In", 0.7462, 0.4982, 0.3559], ["P", 0.125, 0.125, 0.309], ["P", 0.375, 0.375, 0.309], ["P", 0.125, 0.625, 0.309], ["P", 0.375, 0.875, 0.309], ["P", 0.625, 0.125, 0.309], ["P", 0.875, 0.375, 0.309], ["P", 0.625, 0.625, 0.309], ["P", 0.875, 0.875, 0.309], ["In", 0.0, 0.0, 0.2649], ["In", 0.25, 0.25, 0.2649], ["In", 0.0, 0.5, 0.2649], ["In", 0.25, 0.75, 0.2649], ["In", 0.5, 0.0, 0.2649], ["In", 0.75, 0.25, 0.2649], ["In", 0.5, 0.5, 0.2649], ["In", 0.75, 0.75, 0.2649], ["P", 0.125, 0.375, 0.2207], ["P", 0.375, 0.125, 0.2207], ["P", 0.125, 0.875, 0.2207], ["P", 0.375, 0.625, 0.2207], ["P", 0.625, 0.375, 0.2207], ["P", 0.875, 0.125, 0.2207], ["P", 0.625, 0.875, 0.2207], ["P", 0.875, 0.625, 0.2207], ["In", 0.0, 0.25, 0.1766], ["In", 0.25, 0.0, 0.1766], ["In", 0.0, 0.75, 0.1766], ["In", 0.25, 0.5, 0.1766], ["In", 0.5, 0.25, 0.1766], ["In", 0.75, 0.0, 0.1766], ["In", 0.5, 0.75, 0.1766], ["In", 0.75, 0.5, 0.1766], ["P", 0.125, 0.125, 0.1324], ["P", 0.375, 0.375, 0.1324], ["P", 0.125, 0.625, 0.1324], ["P", 0.375, 0.875, 0.1324], ["P", 0.625, 0.125, 0.1324], ["P", 0.875, 0.375, 0.1324], ["P", 0.625, 0.625, 0.1324], ["P", 0.875, 0.875, 0.1324], ["In", 0.9991, 0.0021, 0.088], ["In", 0.2502, 0.2474, 0.0874], ["In", 0.9935, 0.5052, 0.085], ["In", 0.2484, 0.7491, 0.0883], ["In", 0.5003, 0.0006, 0.0887], ["In", 0.7479, 0.251, 0.0865], ["In", 0.5012, 0.4989, 0.0876], ["In", 0.7611, 0.7396, 0.0866], ["P", 0.1155, 0.3669, 0.0443], ["P", 0.3757, 0.12, 0.0428], ["P", 0.1175, 0.8704, 0.0437], ["P", 0.3742, 0.6255, 0.0444], ["P", 0.6223, 0.3749, 0.0411], ["P", 0.8742, 0.124, 0.0408], ["P", 0.626, 0.8675, 0.0483], ["P", 0.8761, 0.6248, 0.0339], ["In", 0.9804, 0.2659, 0.9956], ["In", 0.262, 0.973, 0.003], ["In", 0.9951, 0.7734, 0.9898], ["In", 0.2555, 0.4858, 0.006], ["In", 0.481, 0.2631, 0.9988], ["In", 0.7611, 0.9728, 0.0048], ["In", 0.5105, 0.7449, 0.0014], ["In", 0.7302, 0.497, 0.989], ["O", 0.7767, 0.9893, 0.7328], ["O", 0.5866, 0.3278, 0.6999], ["Dy", 0.3347, 0.31, 0.5237], ["O", 0.5842, 0.4487, 0.8319], ["O", 0.6999, 0.4631, 0.9214], ["Dy", 0.4722, 0.9617, 0.9347], ["Dy", 0.9257, 0.1275, 0.8681], ["Dy", 0.9043, 0.5801, 0.752], ["O", 0.5092, 0.6722, 0.8463], ["O", 0.6061, 0.621, 0.9741], ["Zn", 0.6893, 0.415, 0.7308], ["Dy", 0.6729, 0.1075, 0.8308], ["Dy", 0.0035, 0.3265, 0.7193], ["Dy", 0.675, 0.0291, 0.6069], ["Dy", 0.8203, 0.9744, 0.518], ["O", 0.1842, 0.223, 0.4943], ["O", 0.8456, 0.5507, 0.8159], ["Dy", 0.8888, 0.237, 0.6261], ["O", 0.2441, 0.923, 0.8131], ["O", 0.9186, 0.8683, 0.4666], ["Dy", 0.7023, 0.1596, 0.713], ["O", 0.8533, 0.0795, 0.5777], ["Dy", 0.6772, 0.6182, 0.8143], ["O", 0.3943, 0.8687, 0.9816], ["Zn", 0.6809, 0.1492, 0.9315], ["O", 0.3933, 0.4051, 0.7777], ["Dy", 0.1994, 0.5162, 0.7537], ["Dy", 0.3907, 0.975, 0.6852], ["O", 0.1794, 0.4854, 0.6203], ["O", 0.1992, 0.5206, 0.9493], ["Dy", 0.6191, 0.8915, 0.7539], ["O", 0.8463, 0.4082, 0.737], ["O", 0.6399, 0.804, 0.6926], ["O", 0.9928, 0.4954, 0.5015], ["Zn", 0.1595, 0.9781, 0.7688], ["O", 0.9144, 0.8481, 0.5526], ["Dy", 0.102, 0.5133, 0.5568], ["Dy", 0.3714, 0.5214, 0.6347], ["Dy", 0.4025, 0.8178, 0.8245], ["O", 0.7196, 0.8048, 0.5032], ["O", 0.8627, 0.0798, 0.8068], ["Dy", 0.0788, 0.8477, 0.521], ["O", 0.2173, 0.9093, 0.4825], ["Dy", 0.1224, 0.0819, 0.6828], ["O", 0.6417, 0.9966, 0.5425], ["O", 0.7829, 0.9781, 0.8689], ["Dy", 0.0859, 0.803, 0.7013], ["Zn", 0.9154, 0.0832, 0.751], ["Dy", 0.3888, 0.3387, 0.7114], ["O", 0.3392, 0.1565, 0.7804], ["Zn", 0.4877, 0.1056, 0.7683], ["O", 0.2517, 0.215, 0.5753], ["Dy", 0.8056, 0.7037, 0.5675], ["O", 0.0608, 0.5848, 0.7935], ["Dy", 0.1427, 0.7476, 0.8048], ["O", 0.6627, 0.0056, 0.9522], ["O", 0.4194, 0.1308, 0.5189], ["O", 0.2165, 0.9464, 0.7131], ["O", 0.1303, 0.934, 0.5743], ["O", 0.5473, 0.1788, 0.5881], ["O", 0.2659, 0.2215, 0.8875], ["O", 0.6177, 0.7258, 0.5763], ["Dy", 0.5979, 0.194, 0.524], ["O", 0.5233, 0.3783, 0.5148], ["O", 0.5325, 0.4739, 0.6069], ["O", 0.3835, 0.9101, 0.5593], ["O", 0.7884, 0.8782, 0.6235], ["O", 0.3811, 0.3349, 0.6463], ["O", 0.7574, 0.3426, 0.5951], ["O", 0.0964, 0.7787, 0.9394], ["Dy", 0.2928, 0.3865, 0.9156], ["Dy", 0.2451, 0.7978, 0.6019], ["O", 0.6284, 0.211, 0.7759], ["Dy", 0.1895, 0.2988, 0.6317], ["Zn", 0.2013, 0.2232, 0.7632], ["O", 0.3496, 0.3588, 0.9786], ["O", 0.6834, 0.5708, 0.749], ["Dy", 0.5825, 0.6224, 0.908], ["O", 0.3167, 0.6482, 0.7935], ["Dy", 0.8737, 0.3825, 0.9099], ["O", 0.5372, 0.2198, 0.9417], ["O", 0.2037, 0.2631, 0.7013], ["O", 0.0083, 0.2233, 0.936], ["O", 0.4478, 0.4717, 0.8982], ["O", 0.1742, 0.6989, 0.5457], ["O", 0.9529, 0.3014, 0.8577], ["Dy", 0.8204, 0.8578, 0.6865], ["O", 0.1171, 0.3552, 0.7775], ["Zn", 0.6238, 0.6482, 0.7067], ["O", 0.741, 0.7872, 0.7892], ["O", 0.0788, 0.1138, 0.7501], ["O", 0.7487, 0.2236, 0.8883], ["O", 0.5399, 0.0473, 0.7185], ["O", 0.0105, 0.3261, 0.566], ["Dy", 0.8472, 0.4034, 0.5422], ["O", 0.1907, 0.6999, 0.7366], ["O", 0.5141, 0.2043, 0.8499], ["O", 0.893, 0.1822, 0.7025], ["O", 0.241, 0.7404, 0.8659], ["Dy", 0.1347, 0.6261, 0.9031], ["O", 0.4459, 0.8925, 0.4706], ["O", 0.3862, 0.6738, 0.5932], ["O", 0.5457, 0.9878, 0.8083], ["O", 0.4562, 0.812, 0.7585], ["Dy", 0.0278, 0.5578, 0.6502], ["O", 0.0532, 0.1357, 0.6213], ["Zn", 0.1475, 0.145, 0.9182], ["O", 0.5674, 0.8091, 0.9252], ["O", 0.8628, 0.3812, 0.9754], ["O", 0.7696, 0.276, 0.5021], ["Dy", 0.5937, 0.3152, 0.6292], ["O", 0.6442, 0.1074, 0.4652], ["O", 0.2891, 0.0795, 0.6478], ["Dy", 0.1855, 0.9001, 0.8952], ["Dy", 0.393, 0.5246, 0.8325], ["Dy", 0.8821, 0.8839, 0.8125], ["Dy", 0.3669, 0.6976, 0.7198], ["Zn", 0.3278, 0.6284, 0.5383], ["Dy", 0.5247, 0.7713, 0.6324], ["Dy", 0.967, 0.9573, 0.6068], ["O", 0.9154, 0.7042, 0.6992], ["Zn", 0.5268, 0.3258, 0.798], ["Dy", 0.7468, 0.8539, 0.9141], ["O", 0.2167, 0.4808, 0.8627], ["O", 0.0223, 0.8642, 0.7685], ["Dy", 0.3876, 0.08, 0.59], ["Zn", 0.894, 0.6456, 0.8603], ["O", 0.3403, 0.3805, 0.4609], ["O", 0.9927, 0.776, 0.8499], ["O", 0.9891, 0.9459, 0.6726], ["O", 0.9414, 0.5796, 0.5897], ["O", 0.7453, 0.5556, 0.5354], ["O", 0.0064, 0.3581, 0.6546], ["Dy", 0.3501, 0.1113, 0.8452], ["O", 0.4654, 0.634, 0.5045], ["O", 0.0031, 0.0413, 0.5042], ["O", 0.2804, 0.473, 0.545], ["O", 0.7145, 0.1657, 0.6489], ["O", 0.3801, 0.9518, 0.879], ["Zn", 0.3409, 0.9894, 0.5079], ["O", 0.7404, 0.6919, 0.88], ["O", 0.8557, 0.8645, 0.9684], ["O", 0.3548, 0.8049, 0.663], ["O", 0.4977, 0.626, 0.6738], ["Dy", 0.5825, 0.3444, 0.8892], ["Dy", 0.5446, 0.8349, 0.5273], ["Dy", 0.5708, 0.5414, 0.5507], ["O", 0.9789, 0.5286, 0.8904], ["Dy", 0.0509, 0.4348, 0.8328], ["O", 0.5102, 0.9626, 0.631], ["O", 0.082, 0.0405, 0.8764], ["O", 0.3237, 0.5083, 0.703], ["Dy", 0.0861, 0.1651, 0.5478], ["O", 0.1177, 0.727, 0.6424], ["O", 0.2401, 0.0223, 0.9448], ["O", 0.0483, 0.5103, 0.715]]}, "definitions": "The barrier for holes is the channel's valence edge less the insulator's, and that for electrons is the insulator's conduction edge less the channel's. By our own rule, the glass's valence edge passes over one filled level for every 20 anions, which in oxides usually puts it 0.2 to 0.7 eV under the highest, and with nitrogen can put it further. Its conduction edge passes over up to as many empty levels that are spread over fewer than ten atoms.", "run_times": ["r²SCAN and HSE06 on the channel's crystal in our DFT code (8 atoms): 28 s on 16 vCPUs (AMD EPYC).", "melt, quench and vibrations of the glass with PET-MAD, 6 runs (108 atoms): 1,653 to 3,353 s each on 4 vCPUs (AMD EPYC).", "r²SCAN relaxation of the glass in our DFT code, 6 runs (108 atoms): 165 to 461 s each on 16 vCPUs (AMD EPYC, Intel Xeon).", "levels of the glass in our DFT code, once with HSE06 and twice with dielectric-dependent PBE0, 6 runs (108 atoms): 249 to 679 s each on 16 vCPUs (AMD EPYC, Intel Xeon).", "melt and quench of the insulator on the channel with PET-MAD, 10 runs (244 atoms): 631 to 1,243 s each on 16 vCPUs (AMD EPYC, Intel Xeon).", "r²SCAN relaxation of the stack in our DFT code, 10 runs (244 atoms): 230 to 444 s each on 16 vCPUs (AMD EPYC, Intel Xeon)."]}